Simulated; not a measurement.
{"formula": "Mg3AsN", "space_group": "P4/mbm", "property": "dielectric response", "method": {"name": "r²SCAN perturbation theory, at 0 K", "program": "dft", "known_error": "In our tests against measurements, in r²SCAN, electronic permittivities of main-group and closed-shell compounds were typically 4% too high (65 crystals), and static ones from 20 to 40 were 16% off (20, mostly measured at room temperature)."}, "notes": ["The indices and the reflectance, at normal incidence, hold well below the gap and above the vibrations, and the polarisability is by Clausius and Mossotti's relation. A single permittivity is a mean over directions, and the single index and the reflectance follow from the mean electronic permittivity. The principal indices are listed lowest first, and the birefringence is their spread.", "Tensors have x along a and y in the plane of a and b, and a Born tensor is that of the atom at its site's listed position, with a row for each direction of the field. An element's sites are numbered in the structure's order.", "The listed frequencies are harmonic, at Γ and transverse, with each degenerate set given once. Stability away from Γ wasn't calculated.", "The remaining notes are on the crystal's structure and ground state.", "The gap in r²SCAN is typically 20 to 30% too narrow, by our tests."], "caution": "Some of these results are doubtful; see the notes after them.", "values": {"static_permittivity": 29.2, "electronic_permittivity": 8.57, "ionic_permittivity": 20.7, "refractive_index": 2.93, "principal_refractive_indices": [2.924, 2.924, 2.935], "birefringence": 0.011, "reflectance_below_the_gap": 0.241, "electronic_polarisability_Å3_per_formula_unit": 12.7, "static_permittivity_tensor": [[30.4, 0, 0], [0, 30.4, 0], [0, 0, 27.0]], "electronic_permittivity_tensor": [[8.55, 0, 0], [0, 8.55, 0], [0, 0, 8.61]], "born_charges_e": [{"site": "Mg1", "mean": 2.31, "tensor": [[2.61, -0.02, 0], [0.02, 2.61, 0], [0, 0, 1.7]]}, {"site": "Mg2", "mean": 2.29, "tensor": [[2.13, 0.44, 0], [0.44, 2.13, 0], [0, 0, 2.61]]}, {"site": "As", "mean": -3.37, "tensor": [[-3.35, -0.02, 0], [-0.02, -3.35, 0], [0, 0, -3.4]]}, {"site": "N", "mean": -3.52, "tensor": [[-3.52, 0.16, 0], [-0.16, -3.52, 0], [0, 0, -3.52]]}], "infrared_active_frequencies_cm-1": [120, 152, 156, 175, 188, 325, 326, 494, 549, 553], "permittivity_that_each_adds": [5.73, 5.81, 4.82, 0.29, 0.12, 1.33, 0.68, 0.0, 1.26, 0.62], "other_optical_frequencies_cm-1": [59, 106, 187, 212, 273, 333, 381, 479, 553], "highest_polar_longitudinal_frequency_cm-1": 624}, "structure": {"cell": {"a": 5.942, "c": 4.213}, "sites": [["Mg", "2a", 0, 0, 0], ["Mg", "4h", 0.2289, 0.7289, 0.5], ["As", "2d", 0, 0.5, 0], ["N", "2b", 0, 0, 0.5]], "relaxed_in": "r²SCAN", "starting_structure": "a calculated one from the Open Quantum Materials Database"}, "ground_state": {"method": "r²SCAN", "program": "dft", "energy_above_hull_meV_per_atom": 0, "magnetic_order": "none"}, "notes_on_the_results": {"notes": ["The k-mesh may be coarse for the vibrations. It wasn't refined further, since a small error in their forces would change the static permittivity by under 4%.", "Of the 20.7 that the ions add to the mean permittivity, 5.81 comes from the vibration at 152 cm⁻¹ (kinetic energy 50% As and 49% Mg), 5.73 from that at 120 cm⁻¹ (77% As and 21% Mg) and 4.82 from that at 156 cm⁻¹ (52% As and 47% Mg). The polar vibrations' mean frequency, weighted by what each adds and taken over inverse squares, is 153 cm⁻¹.", "The lowest optical vibration's kinetic energy is 100% Mg, and the highest one's 68% N and 31% Mg.", "The structure's symmetry forbids piezoelectricity."]}, "run_times": {"this_property": ["r²SCAN DFPT Γ-point phonons, permittivity and Born charges with their ground state (10 atoms, 175 k-points, further k-points of its own for the field's response): 43 s on 16 vCPUs (Intel Xeon)."]}}